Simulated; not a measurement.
{"formula": "Mo2NiRh6", "space_group": "C2/m", "property": "electric field gradients and quadrupole couplings", "method": {"name": "r²SCAN", "program": "our DFT code", "known_error": "In our tests on 74 crystals, 83 quadrupole couplings of various elements lay typically 10% from the measured ones, and within 25% four times in five, though small ones can be far off."}, "notes": ["The gradients are for atoms at rest. Vzz is the tensor's principal value of largest size. A coupling is the size of eQVzz/h, for the isotope's tabulated quadrupole moment Q (Stone, IAEA, INDC(NDS)-0833, 2021). A site's number counts its element's sites in the structure's order.", "The gradient at Ni is less sure than the known error says. In our repeats of gradients over 0.3 × 10²¹ V/m² that passed our other checks, our DFT code's and VASP's sizes differed by over a quarter at 17 of 48 sites of Ni and 12 of 44 of Ir, against 4% of all others."], "caution": "Some of these results are doubtful; see the notes after them.", "structure": {"cell": {"a": 8.437, "b": 3.827, "c": 8.016, "beta": 107.52}, "sites": [["Mo", "4i", 0.3308, 0, 0.7799], ["Ni", "2a", 0, 0, 0], ["Rh", "4i", 0.0001, 0, 0.6739], ["Rh", "4i", 0.3328, 0, 0.4459], ["Rh", "4i", 0.3364, 0, 0.1069]], "relaxed_in": "r²SCAN", "starting_structure": "a calculated one from the Alexandria database"}, "values": {"sites": {"Mo": {"Vzz_1e21_V_per_m2": -0.24, "asymmetry": 1.0, "isotope": "95Mo", "quadrupole_coupling_size_MHz": 0.126, "highest_NQR_line_MHz": 0.033}, "Ni": {"Vzz_1e21_V_per_m2": 2.14, "asymmetry": 0.59, "isotope": "61Ni", "quadrupole_coupling_size_MHz": 8.38, "highest_NQR_line_MHz": 4.43}, "Rh1": {"Vzz_1e21_V_per_m2": 1.89, "asymmetry": 0.67}, "Rh2": {"Vzz_1e21_V_per_m2": -2.3, "asymmetry": 0.71}, "Rh3": {"Vzz_1e21_V_per_m2": 1.65, "asymmetry": 0.36}}}, "ground_state": {"method": "r²SCAN", "program": "our DFT code", "energy_above_hull_meV_per_atom": 77, "magnetic_order": "none"}, "notes_on_the_results": {"notes": ["At Mo, a coarser mesh of k-points changes the gradient by 8%.", "By Löwdin's projections, Mo's d orbitals hold 5.14 electrons, and dxy + dx²−y² − (dxz + dyz)/2 − dz² is −0.01, with z along the axis of Vzz. These counts move charge from anions to cations, so they compare only between sites with like neighbours, and to about 0.03 electron. A positive imbalance makes Vzz more positive, but uneven p orbitals, which aren't counted, often outweigh it.", "At Ni, Rh1, Rh2 and Rh3, a coarser mesh of k-points may change the gradient by up to a quarter, or by 0.04 × 10²¹ V/m² where it is small.", "Where the asymmetry is near 1, Vzz's sign and axis say little."]}, "run_times": {"this_property": ["Our DFT code, r²SCAN single point with electric field gradients, 2 runs (9 atoms): 34 s (1,600 k-points) and 38 s (3,456 k-points) on 16 vCPUs.", "Our DFT code, r²SCAN single point (9 atoms, 768 k-points): 26 s on 16 vCPUs (Intel Xeon).", "Together these used 26 vCPU-minutes."]}}